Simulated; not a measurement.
{"formula": "Ru2Si3", "space_group": "P-4c2", "property": "relaxed structure and formation energy", "method": {"name": "r²SCAN", "program": "dft", "known_error": "On alloys and other crystals with few anions or none in our tests, it missed measured formation enthalpies by 0.05 eV per atom and volumes by 1.5% on average. Its competing phases and elements may have used one too. Put on one zero, their energies agreed within 0.13 meV per atom in nine of ten, but about one magnetic run in fifty ended in another state."}, "notes": ["A learned potential took the relaxation's first steps, and DFT finished it. No distortion of lower symmetry was looked for, except any that an order of spins or orbitals brings, so the crystal may be unstable against one.", "The hull is built from a list of measured and predicted phases of these elements, in the same method. Most of those were relaxed by a learned potential and then loosely by DFT, which in a few left the potential's cell as it was.", "In our tests the cohesive energies of 22 transition metals missed by 0.4 eV per atom on average, and a compound carries its elements' errors in proportion.", "A label such as Ru1 counts that element's sites, in the structure's order.", "The formation energy is relative to hcp Ru and diamond Si.", "A real form can lie above another if it is made at high pressure or temperature. DFT can also misrank two forms, as r²SCAN puts rutile above anatase, and hcp Co above bcc.", "In an intermetallic compound, boride, carbide or silicide of a transition metal, the gap in r²SCAN can be too wide as well as too narrow."], "caution": "Some of these results are doubtful; see the notes after them.", "values": {"formation_energy_eV_per_atom": -0.596, "energy_above_hull_meV_per_atom": 27, "cohesive_energy_eV_per_atom": 5.92, "band_gap_eV": 0.52, "gap_is_direct": true, "least_direct_gap_eV": 0.52, "density_g_per_cm3": 6.92, "volume_Å3_per_atom": 13.74, "magnetic_order": "none", "dimensions_of_bonding": 3, "is_polar": false, "nearest_neighbours_Å": {"Ru–Si": 2.3}, "neighbours": {"Ru1": "6 Si (4 at 2.30 and 2 at 2.59 Å) and 4 Ru at 2.99 Å", "Ru2": "8 Si (4 at 2.43 and 4 at 2.59 Å) and 4 Ru at 3.00 Å", "Ru3": "8 Si at 2.33 to 2.84 Å and 4 Ru (2 at 2.99 and 2 at 3.00 Å)", "Si1": "5 Ru (2 at 2.33 and 3 at 2.59 Å) and 3 Si (1 at 2.70 and 2 at 2.71 Å)", "Si2": "5 Ru at 2.30 to 2.84 Å and 2 Si at 2.71 and 2.78 Å"}, "lowest_mixture_of_other_formulas": [{"formula": "RuSi2", "space_group": "Cmce", "share_of_atoms": 0.6, "formation_energy_eV_per_atom": -0.566, "structure_is_from": "the Materials Project"}, {"formula": "RuSi", "space_group": "P2_13", "share_of_atoms": 0.4, "formation_energy_eV_per_atom": -0.66, "structure_is_from": "the Materials Project"}], "energy_above_that_mixture_meV_per_atom": 7}, "measured": ["Measured: band gap 0.44 eV (tetragonal, high-temperature phase, above 1200 K, high-temperature resistivity).", "Measured: band gap 0.44 eV (tetragonal (high-temperature), high-temperature phase, from resistivity, resistivity vs temperature).", "Measured: band gap 0.44 eV (high-temperature, thermal gap).", "Measured: density 6.96 g/cm³ (tetragonal, 300 K).", "Measured: volume 13.47 Å³/atom (diffraction)."], "structure": {"cell": {"a": 5.568, "c": 8.861}, "sites": [["Ru", "2a", 0, 0, 0.25], ["Ru", "2d", 0.5, 0.5, 0], ["Ru", "4i", 0, 0.5, 0.1275], ["Si", "4e", 0.3286, 0.3286, 0.25], ["Si", "8j", 0.1443, 0.2963, 0.907]], "relaxed_in": "r²SCAN", "before_relaxation": {"source": "a calculated one from the Materials Project", "space_group": "P-4c2", "cell": {"a": 5.57, "c": 8.865}, "sites": [["Ru", "2a", 0, 0, 0.25], ["Ru", "2d", 0.5, 0.5, 0], ["Ru", "4i", 0, 0.5, 0.1275], ["Si", "4e", 0.3288, 0.3288, 0.25], ["Si", "8j", 0.1442, 0.2964, 0.9069]]}}, "notes_on_the_results": {"notes": ["With a gap as narrow as this crystal's, r²SCAN can put the wrong valley lowest, as it does in Ge.", "The crystal lies 27 meV per atom above another structure of this formula, one from the Materials Project in space group Pbcn. That structure has a formation energy of −0.623 eV per atom and 13.7 Å³ per atom, and is listed with 40 atoms in its primitive cell. On its own mesh of k-points, that structure's gap is 0.7 eV in r²SCAN (a full calculation, which looks between those k-points, may find it up to 1 eV narrower, or closed). The Materials Project or the COD lists a sample in that space group.", "The relaxed crystal is itself among the listed phases, one from the Materials Project, and the Materials Project or the COD lists a sample in its space group.", "No moments survive from a start with parallel spins.", "The band gap is direct, at Γ."]}, "run_times": {"relaxation_and_ground_state": ["r²SCAN single point, 3 runs (20 atoms): from 12 s (36 k-points, spin-polarised) to 38 s (256 k-points) on 4 vCPUs, summing to 66 s.", "r²SCAN relaxation (20 atoms, 64 k-points, 5 steps): 17 s on 4 vCPUs (AMD EPYC 9R45).", "r²SCAN single point with band energies, 2 runs (20 atoms, 96 k-points): 18 s (bands at 3 k-points) and 50 s (bands at 66 k-points) on 4 vCPUs (Intel Xeon 6975P-C).", "Together these used 10 vCPU-minutes."]}}